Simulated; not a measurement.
{"film": "Cu", "face": "Cu(111)", "precursor": "Cu(hfac)(vtms)", "co_reactants": ["(CH3)2NNH2"], "abbreviations": {"vtms": "vinyltrimethylsilane, SiC5H12", "Hhfac": "hexafluoroacetylacetone (enol), C5H2O2F6", "hfac": "hexafluoroacetylacetonate, C5HO2F6"}, "about": "A calculated cycle of thermal atomic layer deposition (ALD), in growth on one face of the film itself, so it says nothing of nucleation on another material. Its values are calculated, and use a measurement only where they say so. The precursor and the process may never have been tried, and volatility wasn't calculated. * marks an adsorbed species, (g) a gas and (s) a solid. Formulas show which atoms are joined, and no multiple bonds.", "caveat": "In rev-vdW-DF2's tests of this slab with Cl, CO and an adatom, a finer k-mesh than the energies' moved an energy of adsorption by up to 0.02 eV (1.4%), a wider cell (where the site was the same) by 0.03 eV (2.2%), and more held layers by 0.04 eV (3.0%), where the percentages are of those energies' mean size.", "series": ["Thermal ALD on Cu(111) with (CH3)2NNH2, in which the metal's precursor changes", "Thermal ALD on Cu(111) from Cu(hfac)(vtms), in which the co-reactant changes", "Thermal ALD from Cu(hfac)(vtms) and (CH3)2NNH2, in which the film or its face changes"], "method": {"slab": "The slab was cut from the crystal at rev-vdW-DF2's lattice (a = 3.608 Å), and is 6.2 Å thick, with its lowest 50% of atoms held.", "dft": "Plane-wave PAW DFT in our DFT code. Each adsorbed fragment and each step was calculated alone on a slab about 11 to 14 Å wide. Learned potentials proposed poses and paths, and rev-vdW-DF2 gave the structures and the adsorbates' harmonic vibrations. r²SCAN+rVV10, optB88-vdW and RPBE are single points on those. optB88-vdW is close kin to rev-vdW-DF2, so their agreement shows little. RPBE has no dispersion, and can leave a molecule unbound on those structures, which acts as a false barrier to its landing, so its kinetics means little for bulky precursors.", "network": "The steps were listed by rule: the loss of each ligand, the scissions of small fragments, chosen transfers of H and of ligands, and the ways to volatile products. A step outside that list may be faster. A metal complex or silane that any of our cycles doses is taken only in the pose in which it lands, even where a step makes it on the face. Some have a form that is lower by 0.2 to about 2 eV, so such a step can be far too slow. A larger ligand breaks down only by the one or two routes that a rough search with the learned potential PET-MAD found easiest, and takes H in one order. That choice matters: for one Ru precursor, adding other cycles' carbon fragments cut the growth 7 to 600 times, and the precursor's own deposition thousands of times.", "rates": "Harmonic transition-state theory, on the adsorbates' own modes less a saddle's lowest, with those under 50 cm⁻¹ raised to that, and ideal gases with their full entropy. There's no tunnelling, and equivalent paths count once. Diffusion and a molecule's landing in its adsorbed state are assumed to have no barrier. An atom joins or leaves a solid, with no barrier, as a bare adatom. On a flat face a lone one usually lies well above the solid, so the last ligand may leave more easily at a real step or island. A metal atom can also do so with one of the face's O, as at a kink, and in a further run with one halogen. Either can give etching, which may or may not be real. Where DFT's layers of a compound film's own elements, or of Al or Zn, gather into islands, atoms also pass straight between those and the solids, which can speed etching as well as growth, though a step's values are a lone adatom's. Other atoms first have to leave theirs.", "simulation": "Our own mean-field rate equations, with 15 sites a nm² and nothing fitted to measurements, ran from the clean face for up to 100 cycles. Residues can go on building up for thousands, so even a growth that isn't marked as still changing may later fall, or stop. By-products never return, one with a metal, Si or B but no C or H leaves no faster than its vapour pressure in that functional allows (where it isn't also a reactant, and the calculated solids and 100 Pa of O2 can make it up; RPBE's is often many powers of ten above the others', and can give false etching), and the face keeps its structure. In a cycle, residues stay on top and block the face, and a solid that their chemical potentials favour is only noted. The precursor was also run by itself, on the steps that all its cycles on this face share, and once more with its metal's carbides, nitrides, oxides and phosphides free to grow and one atomic layer of the film within reach. Any carbon of its own can also become graphite, with no barrier, in a third such run, and in no other. In those three its own O, and its N except on a nitride, are crowded as its other fragments are. No other solid has a surface of its own, so the model can miss the growth of an oxide that ends a real window. The cycles ended sooner only where they repeated exactly, or were very slow to integrate. Any others are marked as still changing if their deposit varied by over 5% plus 0.005 atoms a nm² in the last 30, unless they swing. A swing's mean can depend on the time steps. Bare foreign adatoms that are under 1e-20 a site name no solid, unless the face also holds islands of them, or bare carbon chains.", "crowding": "A fragment's binding weakens as in DFT's layers of it, or of one with the same two or more atoms other than H, and steeply beyond the densest, which a small cell can make too sharp for a large ligand. Any other, and NH3, is raised by the layer's spreading pressure times its van der Waals footprint, and if it's volatile by at most its binding. Any attraction in DFT's layers is left out, unless single atoms gather into islands. A gas with a calculated vapour pressure counts as volatile above 1e-4 Pa, a sharp switch that can itself start or stop the growth. Only this cycle's own layers lend their curves, so another cycle on this face may crowd the same fragment differently. A molecule that may lie on top of the layer takes almost no room, so one that evaporates slowly can pile up past a layer. A metal complex's saddle is raised as its reactants are, and any other by the mean of its two sides. There are no hydrogen bonds between unlike species, so NH3 and H2O are hindered too much. In 5678 of our rev-vdW-DF2 calculations of a fragment or a saddle in a layer of another, made after this rule was chosen, the mean rise was 0.52 eV, and 0.80 eV by this rule, whose mean error was 0.50 eV (77% of the rises' mean size). 40% of those layers were of O, CO, Cl or F, and 75% on pure metals. A full layer can jam, since a step's products need their whole size in it, which can give a false lack of growth. Growth can be very sensitive to those sizes: making one residue 7% smaller cut one cycle's a hundredfold, and giving fragments that differ only in H their own sizes, in place of one, moved some onsets by over 200 K, in several functionals alike. The model also assumes that H crowds only H, that bare metal atoms crowd only each other, that a co-reactant's own O, N, halogen, Si, B, Al or Zn species crowd only each other (but for O beside a halide or oxide precursor), and that all the rest crowd each other. In DFT's layers those groups do crowd each other. The assumption stands in for a real layer's defects and for reactions on top of it, so the groups' amounts can add up to more than a real face holds. One further run has a single group. Where a layer was calculated in two cells, and its lone fragment binds more strongly in the wider one than in the narrower, that gain is left out, as is any smaller repulsion."}, "checks_against_measurements": ["This model missed our pass mark against published processes (70% of each outcome right, and temperatures within 50 K, better than guessing their median and 75% in order). So did an earlier version, whose cases guided its changes. It ran at its own doses, on flat faces, and is fitted to no case, but wasn't built blind to any. Growth counted, self-limited or not, at any temperature that the paper tried, unless one foreign solid stayed favoured. The figures are rev-vdW-DF2's. Its new cases are too few for a pass. Of 6 processes that grew the metal, it grew it in 3, but all of those are just old cases with one more dose. In 6 that grew an oxide or a nitride, it grew no metal, but nothing else either. For 7 precursors, its temperatures of decomposition were a mean 219 K from the published ones (42% of the absolute temperature; +162 K with its sign), or 120 K (23%; +40 K) if their carbon can become graphite, against 85 K for guessing their median. Many of the published ones are only upper bounds, and one is disputed. On the old cases, which are no test of the changes, it grew the metal in 19 of the 24 that did (RPBE in 4, and rev-vdW-DF2 in 2 if every adsorbate crowds every other), and wrongly in 3 of the 11 that didn't. It was off by 78 K (16%; +58 K) in 18 lowest reported temperatures of growth, against 47 K for guessing, and by 267 K (50%; +255 K) in 8 of decomposition, or 126 K (24%; +37 K) with graphite, against 86 K. Temperatures outside 50 to 650 °C count as those ends, and without graphite 9 of the 15 precursors didn't decompose below 650 °C. Most of the processes that grew the metal burn the ligands of Ru, Rh or Ir, and none confirms the model's growth from a chloride, or of a silicide or an aluminide.", "The model also missed our pass mark on published processes for Co, Cu, Ni, Pt, W and four nitrides, with no silicide or aluminide among them. They were listed beforehand, but the model was then changed after runs on closely related cycles, and a few weren't calculated. In rev-vdW-DF2 it grew the metal in 13 of 15 that did (7 if every adsorbate crowds every other, and 4 in RPBE), though two of those were only a Cu precursor's own decomposition. The count stayed at 13 until more of nitrogen's steps were added, which made it 14, but that came after these results had been seen, so the gain is no test. It grew the metal in just 2 of 12 more that had been set aside as poorer tests. It grew a conducting nitride in 2 of 10 that did, and only from 450 °C. Of 28 that gave an oxide, another nitride or nothing, it wrongly grew the conductor in 11 (4 with that crowding), and nothing in 14. With O₂ or O₃ as the only co-reactant, all 12 processes of Co, Cu, Ni and W really gave oxides, but it gave the metal in 7. It was off by a mean 122 K (23% of the absolute temperature; +89 K with its sign) in 11 lowest reported temperatures of growth, most of all on the nitrides, against 79 K for guessing their median. In 11 temperatures of decomposition, many only bounds and none on Cu or Ni, it was off by 264 K (51%; +264 K), or 135 K (26%; +84 K) with graphite, against 66 K. Those figures count as 650 °C the 2 that didn't grow below that, and the 7 that didn't decompose (1 with graphite).", "Against the tabulated enthalpies of 26 whole reactions of 12 precursors (halides, carbonyls and RuO₄), for each molecule of precursor, the mean absolute error was 1.57 eV (47% of the mean size) in rev-vdW-DF2, 1.59 (47%) in r²SCAN+rVV10, 1.94 (57%) in optB88-vdW and 1.76 (52%) in RPBE. Every one was too far uphill in every method, so the methods' spread doesn't show this error. VASP repeated three of them in all but RPBE, and was a further 0.05 to 0.36 eV uphill (2% to 13% of the error). In rev-vdW-DF2, 93 differences between them of over 0.3 eV (5.1 on average) were 15% off, and 95% had the right sign. So rev-vdW-DF2 missed our pass mark (0.5 eV and 15%). For 3 that burn two precursors' ligands, the mean absolute error was 5.53 eV (8.9% of the mean size) in rev-vdW-DF2, 4.46 (7.1%) in r²SCAN+rVV10, 5.67 (9.1%) in optB88-vdW and 4.88 (7.8%) in RPBE. So rev-vdW-DF2 missed our pass mark (the same).", "Against 15 barriers of small molecules on Ru, Rh, Ir and NiAl, derived from measurements (three are those of functionals that match molecular beams, one of them RPBE), the mean absolute error was 0.41 eV (46% of the mean size) in rev-vdW-DF2, 0.50 (55%) in r²SCAN+rVV10, 0.35 (39%) in optB88-vdW and 0.16 (18%) in RPBE. On average rev-vdW-DF2 put the 7 from the gas 0.56 eV (77%) too low, the 5 splittings on the surface 0.29 eV (31%) too low and the 3 recombinations 0.28 eV (22%) too high. In rev-vdW-DF2, 29 differences between them of over 0.2 eV (0.87 on average) were 58% off, and 86% had the right sign. So rev-vdW-DF2 missed our pass mark (0.2 eV and 25%, with differences under 50% off and 85% right in sign). RPBE met it. Trends between faces are barely tested. No measured case had a halogen, a precursor or a large ligand, or was on Mo or a silicide.", "Against 9 binding energies of H, O and small molecules on Ru, Rh and Ir, derived from measurements, the mean absolute error was 0.33 eV (29% of the mean size) in rev-vdW-DF2, 0.49 (43%) in r²SCAN+rVV10, 0.33 (29%) in optB88-vdW and 0.29 (25%) in RPBE. In rev-vdW-DF2, all of them were too strong. RPBE's error is mostly that of NH₃ and two alkanes, which it binds too weakly or not at all. So rev-vdW-DF2 missed our pass mark (0.2 eV and 25%, with differences under 50% off and 85% right in sign). Trends between faces are barely tested. No measured case had a halogen, a precursor or a large ligand, or was on Mo or a compound."], "this_network": {"fragments": 116, "steps": {"with a saddle": 175, "with no saddle on their lowest proposed path": 1, "with an estimated top": 3, "dropped, since a fragment of theirs falls apart by itself": 1}, "layers": 20}, "how_steps_are_given": "All are for the bare face, and count from reactants that lie apart, so crowding changes them. A rate is the constant times each reactant's coverage, and a landing's is for one site at its dose's pressure. The lists of fastest steps rank only scissions, chosen transfers and desorption, and not additions or most other reverse steps, which may be faster.", "cycle": {"simulation": "rev-vdW-DF2's at 150 °C", "outcome": "self-limited growth, with solid C favoured", "its last cycle's balance for each Cu atom, to two figures, without traces but with side reactions, which an endless supply of gas can make huge": "Cu(hfac)(vtms)(g) + 10 (CH3)2NNH2(g) → Cu(s) + 0.96 Hhfac(g) + vtms(g) + 9.9 CH3NCH2(g) + 0.084 H2(g) + 0.18 N2(g) + 9.5 NH3(g) + 0.097 HF(g)", "route": "One closed route along that cycle's net flows, for one unit of Cu. Others run beside it, so its net reaction needn't be the balance.", "net": {"reaction": "Cu(hfac)(vtms)(g) + 5/6 (CH3)2NNH2(g) → Cu(s) + Hhfac(g) + vtms(g) + 5/6 CH3NCH2(g) + 1/6 N2(g) + 1/2 NH3(g)", "electronic energy, and free energy at 200, 300 and 400 °C with each gas at 1 bar, in eV": {"rev-vdW-DF2": [0.01, -1.52, -1.81, -2.1], "r²SCAN+rVV10": [0.12, -1.42, -1.7, -1.99], "optB88-vdW": [0.06, -1.48, -1.76, -2.05], "RPBE": [-0.34, -1.87, -2.16, -2.45]}, "by_other_methods": {"about": "Enthalpy at 298 K, partly from measurement. The gases and the solid's free atoms are in each method, in Gaussians, with rev-vdW-DF2's vibrations. It has no spin–orbit coupling, whose lowering of a heavy atom would put deposition further downhill. No rate or simulation uses it. Against the tabulated enthalpies of 12 reductions of gaseous halides and oxides by H₂, the mean absolute error was 0.46 eV (20% of the mean size) in ωB97M-V, 0.55 (23%) in ωB97M(2) and 0.35 (15%) in CCSD(T). So ωB97M-V missed our pass mark (0.5 eV and 15%). On the 26 reactions by which the slabs' methods were checked, the mean absolute error was 0.72 eV (21% of the mean size) in ωB97M-V, 0.85 (25%) in ωB97M(2) and 0.32 (9.4%) in CCSD(T). On the 3 that burn ligands, the mean absolute error was 1.68 eV (2.7% of the mean size) in ωB97M-V, 1.68 (2.7%) in ωB97M(2) and 0.32 (2.1%) in CCSD(T) (on the 1 that gave a value). No scored case had Rh or Ir.", "enthalpy_at_25_°C_eV": {"CCSD(T)": 0.17, "ωB97M-V": -0.19, "ωB97M(2)": 0.19}}}, "doses": [{"dose": "Cu(hfac)(vtms)", "sum": "Cu(hfac)(vtms)(g) → Cu(s) + 1/2 Hhfac(g) + 1/2 CF3C(O)CC(CF3)O* + vtms(g)", "steps": [{"step": "Cu(hfac)(vtms)(g) → Cu(hfac)(vtms)*", "rev-vdW-DF2": [-1.21, 0.0, 3.6, 3.6, 3.5], "r²SCAN+rVV10": [-1.69, 0.0, 3.6, 3.6, 3.5], "optB88-vdW": [-1.57, 0.0, 3.6, 3.6, 3.5], "RPBE": [0.81, 0.81, -10.1, -8.4, -7.2]}, {"step": "Cu(hfac)(vtms)* → Cu(vtms)* + hfac*", "rev-vdW-DF2": [0.3, 0.3, 10.7, 11.3, 11.7], "r²SCAN+rVV10": [0.18, 0.18, 11.9, 12.1, 12.2], "optB88-vdW": [0.41, 0.41, 9.4, 10.3, 10.9], "RPBE": [0.07, 0.07, 12.7, 12.7, 12.8], "bonds_at_the_saddle": "Cu–O 2.42 Å", "log10_prefactor": 13.9}, {"step": "hfac* → CF3C(O)CC(CF3)O* + H*", "times": "1/2", "rev-vdW-DF2": [0.37, 1.15, 1.7, 3.6, 4.9], "r²SCAN+rVV10": [0.22, 1.15, 1.8, 3.6, 4.9], "optB88-vdW": [0.46, 1.26, 0.6, 2.6, 4.1], "RPBE": [0.62, 1.3, 0.2, 2.3, 3.8], "bonds_at_the_saddle": "C–H 1.70 Å", "log10_prefactor": 13.7}, {"step": "hfac* + H* → Hhfac*", "times": "1/2", "rev-vdW-DF2": [0.1, 0.88, 4.4, 6.0, 7.1], "r²SCAN+rVV10": [0.54, 1.17, 1.4, 3.5, 5.0], "optB88-vdW": [0.1, 0.91, 4.1, 5.8, 6.9], "RPBE": [-0.38, 0.68, 6.5, 7.8, 8.6], "bonds_at_the_saddle": "O–H 1.37 Å", "log10_prefactor": 13.7}, {"step": "Hhfac* → Hhfac(g)", "times": "1/2", "rev-vdW-DF2": [0.47, 0.47, 12.9, 13.1, 13.1], "r²SCAN+rVV10": [0.67, 0.67, 10.7, 11.8, 12.5], "optB88-vdW": [0.66, 0.66, 10.8, 11.9, 12.6], "RPBE": [-0.35, 0.0, 13.0, 13.1, 13.1], "log10_prefactor": 17.2}, {"step": "Cu(vtms)* → Cu* + vtms*", "note": "Its top is the highest of several saddles.", "rev-vdW-DF2": [0.73, 0.81, 4.4, 5.9, 7.0], "r²SCAN+rVV10": [0.72, 0.84, 4.2, 5.7, 6.8], "optB88-vdW": [0.73, 0.79, 4.7, 6.2, 7.2], "RPBE": [1.13, 1.13, 0.9, 3.1, 4.6], "bonds_at_the_saddle": "Cu–C 3.09 Å", "log10_prefactor": 13.1}, {"step": "vtms* → vtms(g)", "rev-vdW-DF2": [0.59, 0.59, 11.5, 12.5, 13.1], "r²SCAN+rVV10": [0.9, 0.9, 8.2, 9.7, 10.8], "optB88-vdW": [0.66, 0.66, 10.7, 11.8, 12.6], "RPBE": [-0.61, 0.0, 13.0, 13.1, 13.1], "log10_prefactor": 17.7}, {"step": "Cu* → Cu(s)", "reaction_energy_eV": {"rev-vdW-DF2": -0.81, "r²SCAN+rVV10": -0.97, "optB88-vdW": -0.76, "RPBE": -0.7}}]}, {"dose": "(CH3)2NNH2", "sum": "1/2 CF3C(O)CC(CF3)O* + 5/6 (CH3)2NNH2(g) → 1/2 Hhfac(g) + 5/6 CH3NCH2(g) + 1/6 N2(g) + 1/2 NH3(g)", "steps": [{"step": "(CH3)2NNH2(g) → (CH3)2NNH2*", "times": "5/6", "rev-vdW-DF2": [-0.9, 0.0, 5.0, 5.0, 4.9], "r²SCAN+rVV10": [-1.18, 0.0, 5.0, 5.0, 4.9], "optB88-vdW": [-0.96, 0.0, 5.0, 5.0, 4.9], "RPBE": [0.2, 0.2, -2.3, -1.7, -1.2]}, {"step": "(CH3)2NNH2* → N(CH3)2* + NH2*", "times": "5/6", "rev-vdW-DF2": [-0.48, 0.88, 5.5, 6.9, 8.0], "r²SCAN+rVV10": [-0.72, 0.86, 5.7, 7.1, 8.1], "optB88-vdW": [-0.5, 0.81, 6.2, 7.5, 8.5], "RPBE": [-0.37, 0.84, 5.9, 7.3, 8.3], "bonds_at_the_saddle": "N–N 2.17 Å", "log10_prefactor": 14.7}, {"step": "N(CH3)2* → CH3NCH2* + H*", "times": "5/6", "rev-vdW-DF2": [0.18, 1.01, 4.4, 6.0, 7.2], "r²SCAN+rVV10": [0.2, 1.03, 4.1, 5.8, 7.0], "optB88-vdW": [0.19, 1.05, 4.0, 5.6, 6.9], "RPBE": [0.04, 1.0, 4.4, 6.0, 7.2], "bonds_at_the_saddle": "C–H 1.56 Å", "log10_prefactor": 14.8}, {"step": "CH3NCH2* → CH3NCH2(g)", "times": "5/6", "rev-vdW-DF2": [0.78, 0.78, 8.9, 10.1, 11.0], "r²SCAN+rVV10": [0.98, 0.98, 6.8, 8.4, 9.5], "optB88-vdW": [0.83, 0.83, 8.4, 9.7, 10.6], "RPBE": [0.04, 0.04, 13.0, 13.1, 13.1], "log10_prefactor": 17.0}, {"step": "2 NH2* → NH3* + NH*", "times": "1/3", "rev-vdW-DF2": [-0.13, 0.62, 7.8, 8.7, 9.4], "r²SCAN+rVV10": [-0.07, 0.71, 6.9, 8.0, 8.7], "optB88-vdW": [-0.12, 0.64, 7.6, 8.5, 9.2], "RPBE": [-0.19, 0.61, 7.9, 8.8, 9.5], "bonds_at_the_saddle": "N–H 1.21 Å, N–H 1.40 Å", "log10_prefactor": 14.2}, {"step": "NH2* + NH* → NH3* + N*", "times": "1/6", "rev-vdW-DF2": [0.7, 1.13, 2.4, 4.3, 5.6], "r²SCAN+rVV10": [0.82, 1.29, 0.7, 2.9, 4.4], "optB88-vdW": [0.7, 1.14, 2.2, 4.2, 5.5], "RPBE": [0.56, 1.05, 3.2, 4.9, 6.2], "bonds_at_the_saddle": "N–H 1.20 Å, N–H 1.45 Å", "log10_prefactor": 14.2}, {"step": "NH3* → NH3(g)", "times": "1/2", "rev-vdW-DF2": [0.68, 0.68, 8.7, 9.7, 10.4], "r²SCAN+rVV10": [0.82, 0.82, 7.1, 8.4, 9.3], "optB88-vdW": [0.68, 0.68, 8.6, 9.6, 10.3], "RPBE": [0.22, 0.22, 13.0, 13.1, 13.1], "log10_prefactor": 15.6}, {"step": "NH* + N* → NHN*", "times": "1/6", "rev-vdW-DF2": [0.05, 1.27, -0.1, 2.2, 3.9], "r²SCAN+rVV10": [0.38, 1.43, -1.8, 0.9, 2.7], "optB88-vdW": [0.03, 1.27, -0.1, 2.3, 3.9], "RPBE": [-0.3, 1.25, 0.1, 2.4, 4.0], "bonds_at_the_saddle": "N–N 1.91 Å", "log10_prefactor": 13.4}, {"step": "NHN* → N2* + H*", "times": "1/6", "rev-vdW-DF2": [-1.45, 0.45, 9.3, 10.1, 10.6], "r²SCAN+rVV10": [-1.49, 0.45, 9.3, 10.1, 10.6], "optB88-vdW": [-1.5, 0.43, 9.4, 10.2, 10.7], "RPBE": [-1.84, 0.35, 10.3, 10.9, 11.4], "bonds_at_the_saddle": "N–H 1.06 Å", "log10_prefactor": 14.0}, {"step": "CF3C(O)CC(CF3)O* + H* → hfac*", "times": "1/2", "rev-vdW-DF2": [-0.37, 0.78, 5.2, 6.7, 7.7], "r²SCAN+rVV10": [-0.22, 0.93, 3.7, 5.3, 6.5], "optB88-vdW": [-0.46, 0.8, 5.0, 6.5, 7.5], "RPBE": [-0.62, 0.67, 6.3, 7.6, 8.4], "bonds_at_the_saddle": "C–H 1.70 Å", "log10_prefactor": 13.5}, {"step": "hfac* + H* → Hhfac*", "times": "1/2", "values": "as above"}, {"step": "Hhfac* → Hhfac(g)", "times": "1/2", "values": "as above"}, {"step": "N2* → N2(g)", "times": "1/6", "rev-vdW-DF2": [0.07, 0.07, 12.5, 12.5, 12.5], "r²SCAN+rVV10": [0.1, 0.1, 12.2, 12.2, 12.2], "optB88-vdW": [0.1, 0.1, 12.2, 12.2, 12.2], "RPBE": [-0.06, 0.0, 13.0, 13.1, 13.1], "log10_prefactor": 13.1}]}]}, "competing_reactions": {"fastest_steps_of_each_reactant_and_ligand": {"Cu(hfac)(vtms)*": [{"step": "Cu(hfac)(vtms)* → Cu(vtms)* + hfac*", "values": "as above"}, {"step": "Cu(hfac)(vtms)* → Cu(hfac)(vtms)(g)", "rev-vdW-DF2": [1.21, 1.21, 5.1, 7.3, 8.7], "r²SCAN+rVV10": [1.69, 1.69, 0.1, 3.1, 5.2], "optB88-vdW": [1.57, 1.57, 1.3, 4.1, 6.0], "RPBE": [-0.81, 0.0, 13.0, 13.1, 13.1], "log10_prefactor": 17.9}, {"step": "Cu(hfac)(vtms)* + H* → Cu(vtms)* + Hhfac*", "note": "Its top is the highest of several saddles.", "rev-vdW-DF2": [0.4, 0.88, 4.7, 6.2, 7.3], "r²SCAN+rVV10": [0.72, 1.07, 2.7, 4.6, 5.9], "optB88-vdW": [0.51, 0.93, 4.1, 5.7, 6.9], "RPBE": [-0.31, 0.8, 5.5, 6.9, 7.9], "bonds_at_the_saddle": "Cu–O 2.01 Å, O–H 1.31 Å", "log10_prefactor": 14.0}], "(CH3)2NNH2*": [{"step": "(CH3)2NNH2* → (CH3)2NNH2(g)", "rev-vdW-DF2": [0.9, 0.9, 8.6, 10.1, 11.1], "r²SCAN+rVV10": [1.18, 1.18, 5.6, 7.6, 9.0], "optB88-vdW": [0.96, 0.96, 8.0, 9.6, 10.7], "RPBE": [-0.2, 0.0, 13.0, 13.1, 13.1], "log10_prefactor": 18.0}, {"step": "(CH3)2NNH2* → N(CH3)2* + NH2*", "values": "as above"}, {"step": "(CH3)2NNH2* → CH3N(CH2)NH2* + H*", "rev-vdW-DF2": [0.58, 1.16, 2.6, 4.5, 5.8], "r²SCAN+rVV10": [0.41, 1.21, 2.1, 4.0, 5.4], "optB88-vdW": [0.66, 1.23, 1.9, 3.9, 5.3], "RPBE": [0.77, 1.17, 2.5, 4.4, 5.7], "bonds_at_the_saddle": "C–H 1.92 Å", "log10_prefactor": 14.7}], "vtms*": [{"step": "vtms* → vtms(g)", "values": "as above"}, {"step": "vtms* → Si(CH3)3* + CH2CH*", "rev-vdW-DF2": [0.44, 0.88, 2.6, 4.2, 5.4], "r²SCAN+rVV10": [0.26, 0.8, 3.5, 5.0, 6.0], "optB88-vdW": [0.54, 0.97, 1.7, 3.5, 4.7], "RPBE": [0.67, 1.17, -0.5, 1.6, 3.2], "bonds_at_the_saddle": "C–Si 2.49 Å", "log10_prefactor": 12.0}, {"step": "vtms* → Si(CH3)2(CHCH2)* + CH3*", "rev-vdW-DF2": [0.35, 1.42, -2.9, -0.3, 1.5], "r²SCAN+rVV10": [0.13, 1.32, -1.9, 0.6, 2.3], "optB88-vdW": [0.47, 1.54, -4.2, -1.4, 0.6], "RPBE": [0.72, 1.84, -7.4, -4.0, -1.7], "bonds_at_the_saddle": "Si–C 2.25 Å", "log10_prefactor": 12.2}], "hfac*": [{"step": "hfac* → CF2C(O)CHC(CF3)O* + F*", "rev-vdW-DF2": [0.14, 0.92, 3.3, 4.9, 6.0], "r²SCAN+rVV10": [-0.16, 0.85, 4.0, 5.5, 6.5], "optB88-vdW": [0.12, 0.87, 3.8, 5.3, 6.4], "RPBE": [0.69, 1.33, -1.2, 1.2, 2.9], "bonds_at_the_saddle": "C–F 1.93 Å", "log10_prefactor": 13.0}, {"step": "hfac* → CF3C(O)CC(CF3)O* + H*", "values": "as above"}]}, "the_precursor_alone": {"gases_given_off_less_taken_up_per_nm2": {"Cu(hfac)(vtms)(g)": -3.3, "vtms(g)": 3.3, "HF(g)": 2.0, "Cu(hfac)2(g)": 0.3, "C2H2(g)": 0.24, "Hhfac(g)": 0.067, "H2(g)": 0.0099}, "left_on_each_nm2": {"CF3C(O)CC(CF3)O*": 2.1, "F*": 1.2, "CCO*": 1.1}, "one_of_its_routes": "Cu(hfac)(vtms)(g) → 1/2 Cu(s) + 1/2 Cu(hfac)2(g) + vtms(g)", "steps": [{"step": "Cu(hfac)(vtms)(g) → Cu(hfac)(vtms)*", "values": "as above"}, {"step": "Cu(hfac)(vtms)* → Cu(vtms)* + hfac*", "values": "as above"}, {"step": "Cu(vtms)* → Cu* + vtms*", "values": "as above"}, {"step": "Cu* + hfac* → Cu(hfac)*", "times": "1/2", "rev-vdW-DF2": [-0.62, 0.06, 11.7, 11.8, 11.9], "r²SCAN+rVV10": [-0.56, 0.12, 11.2, 11.4, 11.5], "optB88-vdW": [-0.59, 0.04, 12.0, 12.1, 12.1], "RPBE": [-1.07, 0.0, 12.4, 12.4, 12.4], "bonds_at_the_saddle": "Cu–O 3.89 Å", "log10_prefactor": 12.4}, {"step": "Cu(hfac)* + hfac* → Cu(hfac)2*", "times": "1/2", "rev-vdW-DF2": [-0.04, 0.06, 11.8, 11.9, 12.0], "r²SCAN+rVV10": [0.01, 0.12, 11.1, 11.3, 11.5], "optB88-vdW": [-0.16, 0.0, 13.0, 12.9, 12.8], "RPBE": [0.17, 0.21, 10.1, 10.5, 10.8], "bonds_at_the_saddle": "Cu–O 2.46 Å", "log10_prefactor": 12.4}, {"step": "Cu(hfac)2* → Cu(hfac)2(g)", "times": "1/2", "rev-vdW-DF2": [1.65, 1.65, 0.3, 3.3, 5.3], "r²SCAN+rVV10": [2.08, 2.08, -4.2, -0.5, 2.1], "optB88-vdW": [2.04, 2.04, -3.8, -0.1, 2.4], "RPBE": [-0.42, 0.0, 13.0, 13.1, 13.1], "log10_prefactor": 17.8}, {"step": "vtms* → vtms(g)", "values": "as above"}, {"step": "Cu* → Cu(s)", "times": "1/2", "values": "as above"}]}, "by_thermodynamics": {"Cu(hfac)(vtms)": {"reaction": "Cu(hfac)(vtms)(g) → SiO2(s) + Cu(s) + 33/4 C(s) + 7/4 CH4(g) + 6 HF(g)", "electronic energy, and free energy at 200, 300 and 400 °C with each gas at 1 bar, in eV": {"rev-vdW-DF2": [-8.85, -13.02, -13.82, -14.61], "r²SCAN+rVV10": [-8.83, -13.0, -13.8, -14.59], "optB88-vdW": [-8.92, -13.08, -13.89, -14.68], "RPBE": [-7.66, -11.83, -12.64, -13.43]}}, "(CH3)2NNH2": {"reaction": "(CH3)2NNH2(g) → N2(g) + 2 CH4(g)", "electronic energy, and free energy at 200, 300 and 400 °C with each gas at 1 bar, in eV": {"rev-vdW-DF2": [-1.71, -3.26, -3.54, -3.81], "r²SCAN+rVV10": [-1.76, -3.32, -3.59, -3.87], "optB88-vdW": [-1.83, -3.38, -3.66, -3.94], "RPBE": [-2.3, -3.86, -4.13, -4.41]}}}, "decomposition_in_the_gas": {"method": "Single points in Gaussian bases in our DFT code, on PBE0-D3(BJ) structures, for the single steps that a search with the learned potential OrbMol-v2 found likeliest. Saddles have transition-state theory's rates, and bonds that break without one a ceiling, from rejoining at every collision. Surfaces, chains and routes of several steps aren't counted, and can be far faster. Against 5 measured rates of silanes' and aluminium alkyls' eliminations at high pressure, the rates were off by a mean factor of 18.1 in ωB97M-V, 19.8 in PBE0-D3(BJ) and 86.0 in r²SCAN-D4. So ωB97M-V missed our pass mark (tenfold, with differences under 50% off and 85% right in sign). No transition metal's rate was checked, nor the slowing at low pressure. These rates aren't in the simulation.", "Cu(hfac)(vtms)": {"fastest_at_400_°C": "Cu(hfac)(vtms) → Cu(hfac) + vtms", "log10 of a ceiling on the calculated channels' forward rate per second at 200, 300 and 400 °C": {"ωB97M-V": [1.1, 4.4, 6.4], "PBE0-D3(BJ)": [-0.4, 3.1, 5.6], "r²SCAN-D4": [-4.1, 0.1, 3.0], "ωB97M(2)": [-2.0, 1.8, 4.5], "CCSD(T)": [-1.2, 2.4, 5.0]}}, "(CH3)2NNH2": {"fastest_at_400_°C": "(CH3)2NNH2 → N(CH3)2 + NH2", "log10 of a ceiling on the calculated channels' forward rate per second at 200, 300 and 400 °C": {"ωB97M-V": [-9.6, -4.9, -1.7], "PBE0-D3(BJ)": [-8.5, -4.0, -1.1], "r²SCAN-D4": [-6.3, -2.5, 0.1], "ωB97M(2)": [-10.2, -5.3, -2.0], "CCSD(T)": [-9.4, -4.7, -1.6]}}}}, "simulated_growth": {"RPBE": {"at_400_°C_where_the_cycles_give_no_growth": {"left_on_each_nm2": {}}}}, "one_simulated_cycle": {"about": "Only the largest amounts are given.", "doses": [{"dose": "Cu(hfac)(vtms)", "gases_given_off_less_taken_up": {"vtms(g)": 0.5, "Cu(hfac)(vtms)(g)": -0.5, "NH3(g)": 0.12, "Hhfac(g)": 0.11, "Cu(hfac)2(g)": 0.0097, "HF(g)": 0.0063}, "left_after_its_purge": {"N*": 5.6, "CCO*": 3.6, "CN*": 1.7, "NH*": 0.73, "CF3C(O)CC(CF3)O*": 0.35, "F*": 0.2}}, {"dose": "(CH3)2NNH2", "gases_given_off_less_taken_up": {"(CH3)2NNH2(g)": -4.9, "CH3NCH2(g)": 4.9, "NH3(g)": 4.5, "Hhfac(g)": 0.36, "N2(g)": 0.086, "HF(g)": 0.041}, "left_after_its_purge": {"N*": 5.6, "CCO*": 3.6, "CN*": 1.7, "NH*": 0.86, "F*": 0.19, "CH3NC*": 0.081}}], "atoms_still_piling_up_in_each_cycle": {"C": 0.036, "O": 0.014, "N": 0.0088}}}